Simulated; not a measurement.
{"formula": "BiMg2CrO6", "space_group": "Cmcm", "property": "shifts of the vibrations at Γ with pressure", "method": {"name": "harmonic modes at Γ, from force constants by displacements in r²SCAN+U, in cells with 1% less and more volume, with the shape and atoms relaxed, in the same magnetic order", "program": "The DFT code, with our own scripts for the modes and their slopes", "known_error": "We haven't tested a magnet's slopes against measurement, but in 14 insulators without moments, half of 62 measured slopes, all under 10 cm⁻¹ per GPa, were met within 0.4."}, "notes": ["A Grüneisen parameter is −d ln ν/d ln V, and a slope is that times the frequency over the bulk modulus, both at zero pressure and 0 K.", "Under 50 cm⁻¹ neither a Grüneisen parameter nor a slope counts as a value, since a small error in the forces can change them much.", "In our tests, two codes' Grüneisen parameters differed by up to 0.15 for lines above 170 cm⁻¹, and mostly by up to 0.4 for those from 90 to 150, and none under 90 was compared. For a line near 90 cm⁻¹ that pressure softens fast, they were −5.9 and −4.4.", "Polar modes are taken at their transverse frequencies.", "The magnetic order lowers the symmetry, and so splits some lines. Their means are given.", "Wavevectors q are in the reciprocal axes of the conventional cell. After ≡ comes the shortest equivalent one.", "The vibrations are calculated without spin–orbit coupling, which can shift them with such heavy atoms.", "The remaining notes are on the crystal's structure and ground state.", "r²SCAN+U can choose the wrong magnetic order, or give one to a crystal that really has none."], "caution": "Some of these results are doubtful; see the notes after them.", "structure": {"cell": {"a": 7.923, "b": 12.336, "c": 5.4}, "sites": [["Bi", "4c", 0, 0.0928, 0.25], ["Mg", "8g", 0.1936, 0.4112, 0.25], ["Cr", "4c", 0, 0.6974, 0.25], ["O", "8e", 0.1687, 0, 0], ["O", "8f", 0, 0.3843, 0.0073], ["O", "8g", 0.1695, 0.7781, 0.25]], "relaxed_in": "r²SCAN+U (U = 1 eV on Cr)", "starting_structure": "a calculated one from the Open Quantum Materials Database"}, "values": {"highest_mode_slope_cm-1_per_GPa": 4.0, "highest_mode_gruneisen_parameter": 0.35, "least_gruneisen_parameter_of_modes_from_50_cm-1": -13.9, "modes": [{"frequency_cm-1": 25, "symmetry": "B1g", "allowed_in": "Raman", "gruneisen_parameter": null, "slope_cm-1_per_GPa": null, "kinetic_energy_and_motion": "O 66%, Bi 21%"}, {"frequency_cm-1": 45, "symmetry": "B1u", "allowed_in": "infrared", "gruneisen_parameter": null, "slope_cm-1_per_GPa": null, "kinetic_energy_and_motion": "O 63%, Bi 24%"}, {"frequency_cm-1": 50, "symmetry": "B3u", "allowed_in": "infrared", "gruneisen_parameter": null, "slope_cm-1_per_GPa": null, "kinetic_energy_and_motion": "O 66%, Bi 18%, Cr 16%"}, {"frequency_cm-1": 75, "symmetry": "Au", "allowed_in": "neither Raman nor infrared", "gruneisen_parameter": -13.9, "slope_cm-1_per_GPa": -12.4, "kinetic_energy_and_motion": "O 100%"}, {"frequency_cm-1": 89, "symmetry": "B1u", "allowed_in": "infrared", "gruneisen_parameter": -4.4, "slope_cm-1_per_GPa": -4.7, "kinetic_energy_and_motion": "O 73%, Bi 16%; turns CrO₄ groups"}, {"frequency_cm-1": 89, "symmetry": "B1g", "allowed_in": "Raman", "gruneisen_parameter": 0.1, "slope_cm-1_per_GPa": 0.1, "kinetic_energy_and_motion": "Bi 68%, O 23%"}, {"frequency_cm-1": 100, "symmetry": "B3g", "allowed_in": "Raman", "gruneisen_parameter": 0.2, "slope_cm-1_per_GPa": 0.2, "kinetic_energy_and_motion": "O 46%, Cr 21%, Bi 19%"}, {"frequency_cm-1": 108, "symmetry": "B2g", "allowed_in": "Raman", "gruneisen_parameter": -1.6, "slope_cm-1_per_GPa": -2.0, "kinetic_energy_and_motion": "O 77%, Mg 23%"}, {"frequency_cm-1": 114, "symmetry": "B2u", "allowed_in": "infrared", "gruneisen_parameter": 0.7, "slope_cm-1_per_GPa": 0.9, "kinetic_energy_and_motion": "Bi 42%, O 28%, Cr 21%"}, {"frequency_cm-1": 140, "symmetry": "B1g", "allowed_in": "Raman", "gruneisen_parameter": -0.4, "slope_cm-1_per_GPa": -0.7, "kinetic_energy_and_motion": "Cr 37%, Mg 33%, O 20%"}, {"frequency_cm-1": 145, "symmetry": "B3g", "allowed_in": "Raman", "gruneisen_parameter": 0.3, "slope_cm-1_per_GPa": 0.6, "kinetic_energy_and_motion": "Bi 60%, O 40%"}, {"frequency_cm-1": 146, "symmetry": "Ag", "allowed_in": "Raman", "gruneisen_parameter": 0.5, "slope_cm-1_per_GPa": 0.8, "kinetic_energy_and_motion": "Bi 94%"}, {"frequency_cm-1": 168, "symmetry": "B3g", "allowed_in": "Raman", "gruneisen_parameter": 1.1, "slope_cm-1_per_GPa": 2.2, "kinetic_energy_and_motion": "O 57%, Cr 24%, Bi 19%"}, {"frequency_cm-1": 169, "symmetry": "B3u", "allowed_in": "infrared", "gruneisen_parameter": 0.0, "slope_cm-1_per_GPa": 0.1, "kinetic_energy_and_motion": "O 40%, Mg 29%, Bi 18%"}, {"frequency_cm-1": 185, "symmetry": "Ag", "allowed_in": "Raman", "gruneisen_parameter": 0.54, "slope_cm-1_per_GPa": 1.2, "kinetic_energy_and_motion": "Cr 42%, O 41%, Mg 15%; shifts CrO₄ groups"}, {"frequency_cm-1": 204, "symmetry": "B2g", "allowed_in": "Raman", "gruneisen_parameter": -0.52, "slope_cm-1_per_GPa": -1.3, "kinetic_energy_and_motion": "O 69%, Mg 31%"}, {"frequency_cm-1": 237, "symmetry": "B1u", "allowed_in": "infrared", "gruneisen_parameter": 0.12, "slope_cm-1_per_GPa": 0.3, "kinetic_energy_and_motion": "O 61%, Mg 32%"}, {"frequency_cm-1": 239, "symmetry": "B1g", "allowed_in": "Raman", "gruneisen_parameter": -0.03, "slope_cm-1_per_GPa": -0.1, "kinetic_energy_and_motion": "Mg 61%, O 39%"}, {"frequency_cm-1": 276, "symmetry": "Au", "allowed_in": "neither Raman nor infrared", "gruneisen_parameter": 1.06, "slope_cm-1_per_GPa": 3.5, "kinetic_energy_and_motion": "O 64%, Mg 36%"}, {"frequency_cm-1": 285, "symmetry": "B1u", "allowed_in": "infrared", "gruneisen_parameter": 0.03, "slope_cm-1_per_GPa": 0.1, "kinetic_energy_and_motion": "O 74%, Cr 24%"}, {"frequency_cm-1": 293, "symmetry": "B3u", "allowed_in": "infrared", "gruneisen_parameter": 0.34, "slope_cm-1_per_GPa": 1.2, "kinetic_energy_and_motion": "Mg 57%, O 29%"}, {"frequency_cm-1": 293, "symmetry": "B2u", "allowed_in": "infrared", "gruneisen_parameter": -0.33, "slope_cm-1_per_GPa": -1.2, "kinetic_energy_and_motion": "O 59%, Mg 34%"}, {"frequency_cm-1": 299, "symmetry": "Ag", "allowed_in": "Raman", "gruneisen_parameter": 0.94, "slope_cm-1_per_GPa": 3.4, "kinetic_energy_and_motion": "Mg 48%, O 46%"}, {"frequency_cm-1": 301, "symmetry": "B3g", "allowed_in": "Raman", "gruneisen_parameter": 0.35, "slope_cm-1_per_GPa": 1.3, "kinetic_energy_and_motion": "O 67%, Mg 18%; bends CrO₄ groups"}, {"frequency_cm-1": 316, "symmetry": "B1u", "allowed_in": "infrared", "gruneisen_parameter": 0.68, "slope_cm-1_per_GPa": 2.5, "kinetic_energy_and_motion": "O 78%"}, {"frequency_cm-1": 327, "symmetry": "B2g", "allowed_in": "Raman", "gruneisen_parameter": 1.71, "slope_cm-1_per_GPa": 6.6, "kinetic_energy_and_motion": "O 96%; stretches Mg–O"}, {"frequency_cm-1": 333, "symmetry": "Au", "allowed_in": "neither Raman nor infrared", "gruneisen_parameter": 0.67, "slope_cm-1_per_GPa": 2.7, "kinetic_energy_and_motion": "O 51%, Mg 49%"}, {"frequency_cm-1": 352, "symmetry": "B1g", "allowed_in": "Raman", "gruneisen_parameter": 1.11, "slope_cm-1_per_GPa": 4.7, "kinetic_energy_and_motion": "O 56%, Mg 24%, Cr 20%"}, {"frequency_cm-1": 355, "symmetry": "B2u", "allowed_in": "infrared", "gruneisen_parameter": 0.39, "slope_cm-1_per_GPa": 1.6, "kinetic_energy_and_motion": "O 66%, Mg 34%; bends CrO₄ groups"}, {"frequency_cm-1": 368, "symmetry": "Ag", "allowed_in": "Raman", "gruneisen_parameter": 0.04, "slope_cm-1_per_GPa": 0.2, "kinetic_energy_and_motion": "O 70%, Mg 22%; bends CrO₄ groups"}, {"frequency_cm-1": 377, "symmetry": "B3u", "allowed_in": "infrared", "gruneisen_parameter": 1.02, "slope_cm-1_per_GPa": 4.6, "kinetic_energy_and_motion": "Mg 51%, Cr 26%, O 23%; stretches Mg–O"}, {"frequency_cm-1": 379, "symmetry": "B3g", "allowed_in": "Raman", "gruneisen_parameter": 1.22, "slope_cm-1_per_GPa": 5.5, "kinetic_energy_and_motion": "Mg 64%, O 22%; stretches Mg–O"}, {"frequency_cm-1": 384, "symmetry": "B2g", "allowed_in": "Raman", "gruneisen_parameter": 0.87, "slope_cm-1_per_GPa": 4.0, "kinetic_energy_and_motion": "O 75%, Mg 25%"}, {"frequency_cm-1": 386, "symmetry": "B2u", "allowed_in": "infrared", "gruneisen_parameter": 0.87, "slope_cm-1_per_GPa": 4.0, "kinetic_energy_and_motion": "Mg 93%; stretches Mg–O"}, {"frequency_cm-1": 389, "symmetry": "B1g", "allowed_in": "Raman", "gruneisen_parameter": 1.36, "slope_cm-1_per_GPa": 6.3, "kinetic_energy_and_motion": "O 60%, Mg 39%; stretches Mg–O"}, {"frequency_cm-1": 399, "symmetry": "Ag", "allowed_in": "Raman", "gruneisen_parameter": 0.6, "slope_cm-1_per_GPa": 2.9, "kinetic_energy_and_motion": "Mg 64%, O 33%"}, {"frequency_cm-1": 416, "symmetry": "B1u", "allowed_in": "infrared", "gruneisen_parameter": 2.5, "slope_cm-1_per_GPa": 12.4, "kinetic_energy_and_motion": "O 59%, Mg 38%; stretches Mg–O"}, {"frequency_cm-1": 417, "symmetry": "B2u", "allowed_in": "infrared", "gruneisen_parameter": 0.23, "slope_cm-1_per_GPa": 1.1, "kinetic_energy_and_motion": "O 64%, Cr 32%; bends CrO₄ groups"}, {"frequency_cm-1": 424, "symmetry": "B3u", "allowed_in": "infrared", "gruneisen_parameter": 1.77, "slope_cm-1_per_GPa": 8.9, "kinetic_energy_and_motion": "O 58%, Mg 41%; stretches Mg–O"}, {"frequency_cm-1": 427, "symmetry": "Au", "allowed_in": "neither Raman nor infrared", "gruneisen_parameter": 1.7, "slope_cm-1_per_GPa": 8.7, "kinetic_energy_and_motion": "O 85%; stretches Mg–O"}, {"frequency_cm-1": 438, "symmetry": "B2g", "allowed_in": "Raman", "gruneisen_parameter": 1.57, "slope_cm-1_per_GPa": 8.2, "kinetic_energy_and_motion": "O 83%, Mg 17%; stretches Mg–O"}, {"frequency_cm-1": 445, "symmetry": "Ag", "allowed_in": "Raman", "gruneisen_parameter": 0.83, "slope_cm-1_per_GPa": 4.4, "kinetic_energy_and_motion": "O 53%, Mg 33%; bends CrO₄ groups"}, {"frequency_cm-1": 476, "symmetry": "B1g", "allowed_in": "Raman", "gruneisen_parameter": 1.03, "slope_cm-1_per_GPa": 5.9, "kinetic_energy_and_motion": "O 65%, Mg 28%; bends CrO₄ groups"}, {"frequency_cm-1": 480, "symmetry": "B3g", "allowed_in": "Raman", "gruneisen_parameter": 1.38, "slope_cm-1_per_GPa": 7.9, "kinetic_energy_and_motion": "O 97%"}, {"frequency_cm-1": 493, "symmetry": "B3u", "allowed_in": "infrared", "gruneisen_parameter": 0.82, "slope_cm-1_per_GPa": 4.8, "kinetic_energy_and_motion": "O 81%; stretches Mg–O"}, {"frequency_cm-1": 499, "symmetry": "B2u", "allowed_in": "infrared", "gruneisen_parameter": 1.03, "slope_cm-1_per_GPa": 6.1, "kinetic_energy_and_motion": "O 86%; stretches Mg–O"}, {"frequency_cm-1": 550, "symmetry": "B1g", "allowed_in": "Raman", "gruneisen_parameter": 1.36, "slope_cm-1_per_GPa": 8.9, "kinetic_energy_and_motion": "O 94%; stretches Mg–O"}, {"frequency_cm-1": 554, "symmetry": "Ag", "allowed_in": "Raman", "gruneisen_parameter": 1.13, "slope_cm-1_per_GPa": 7.5, "kinetic_energy_and_motion": "O 86%; stretches Mg–O"}, {"frequency_cm-1": 596, "symmetry": "B2u", "allowed_in": "infrared", "gruneisen_parameter": 0.85, "slope_cm-1_per_GPa": 6.0, "kinetic_energy_and_motion": "O 97%"}, {"frequency_cm-1": 711, "symmetry": "B1u", "allowed_in": "infrared", "gruneisen_parameter": 0.84, "slope_cm-1_per_GPa": 7.1, "kinetic_energy_and_motion": "O 69%, Cr 31%; stretches Cr–O antisymmetrically"}, {"frequency_cm-1": 756, "symmetry": "B3g", "allowed_in": "Raman", "gruneisen_parameter": 0.97, "slope_cm-1_per_GPa": 8.7, "kinetic_energy_and_motion": "O 71%, Cr 28%; stretches Cr–O antisymmetrically"}, {"frequency_cm-1": 835, "symmetry": "B3u", "allowed_in": "infrared", "gruneisen_parameter": 0.54, "slope_cm-1_per_GPa": 5.4, "kinetic_energy_and_motion": "O 79%, Cr 20%; stretches Cr–O antisymmetrically"}, {"frequency_cm-1": 856, "symmetry": "B2u", "allowed_in": "infrared", "gruneisen_parameter": 0.72, "slope_cm-1_per_GPa": 7.3, "kinetic_energy_and_motion": "O 91%; stretches Cr–O"}, {"frequency_cm-1": 876, "symmetry": "Ag", "allowed_in": "Raman", "gruneisen_parameter": 0.74, "slope_cm-1_per_GPa": 7.7, "kinetic_energy_and_motion": "O 89%; stretches Cr–O"}, {"frequency_cm-1": 879, "symmetry": "B1g", "allowed_in": "Raman", "gruneisen_parameter": 0.48, "slope_cm-1_per_GPa": 5.0, "kinetic_energy_and_motion": "O 77%, Cr 23%; stretches Cr–O antisymmetrically"}, {"frequency_cm-1": 943, "symmetry": "Ag", "allowed_in": "Raman", "gruneisen_parameter": 0.42, "slope_cm-1_per_GPa": 4.7, "kinetic_energy_and_motion": "O 81%, Cr 19%; stretches Cr–O"}, {"frequency_cm-1": 951, "symmetry": "B2u", "allowed_in": "infrared", "gruneisen_parameter": 0.35, "slope_cm-1_per_GPa": 4.0, "kinetic_energy_and_motion": "O 80%, Cr 20%; stretches Cr–O"}], "bulk_modulus_GPa": 84, "percent_change_of_axes_for_1_percent_of_volume": {"a": 0.25, "b": 0.54, "c": 0.21}}, "ground_state": {"method": "r²SCAN+U", "program": "dft", "energy_above_hull_meV_per_atom": 58, "magnetic_order": "ferromagnetic", "kind_of_order_is_decided_in_this_method": false}, "notes_on_the_results": {"notes": ["Those differ slightly, which adds to the error of any difference between the runs, and can by itself fail a check.", "Its harmonic spectrum, by frozen waves, has a mode of 46i cm⁻¹ at the zone-boundary point q = (1, 0, 0) ≡ (0, 1, 0), so the crystal may distort at 0 K, and all of this is for the undistorted structure.", "The remaining notes are on the crystal's structure and ground state.", "The magnetic order is undecided, since the lowest states are too close to rank with confidence.", "The gap depends on the order: in r²SCAN+U and on the same k-points, another state, with opposed spins and no net moment, has a gap that is 0.13 eV wider.", "In our tests on oxides of tetravalent or pentavalent Cr, so narrow a gap in r²SCAN with a U was typically a quarter of HSE06's. So it may be several times too narrow, though the only one that we could set against measurement was too wide."]}, "run_times": {"this_property": ["r²SCAN+U relaxation in a fixed cell, 6 runs (20 atoms, 175 k-points, spin-polarised): from 25 s (1 step) to 69 s (5 steps) on 16 vCPUs (AMD EPYC), summing to 5.1 min.", "r²SCAN+U finite-difference Γ-point phonons with their ground state (20 atoms, 175 k-points, spin-polarised): 13 min on 16 vCPUs (AMD EPYC).", "r²SCAN+U finite-difference Γ-point phonons with their ground state, 3 runs (20 atoms, 576 k-points, spin-polarised): 2.3 to 3.6 h each on 16 vCPUs (Intel Xeon), summing to 9.1 h.", "Together these used 151 vCPU-hours."]}}